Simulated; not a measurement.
{"formula": "Er(OH)2Cl", "space_group": "P2_1/m", "property": "one free layer's structure and bands, and the energy to peel it off the crystal", "method": {"name": "r²SCAN+rVV10, with HSE06 for the gap that is marked so", "program": "our DFT code", "known_error": "In our tests its exfoliation energies lay within the wide scatter of measurements for three crystals and 35% under the one measurement for a fourth, the gaps of 11 monolayers were on average a fifth narrower than tunnelling spectra give on a substrate (which itself narrows them), and the ionisation energies of three dichalcogenides were within 0.15 eV of the usual values on a substrate, so that with the narrow gaps their affinities came out 0.4 to 0.6 eV too large, while wide-gap BN's ionisation energy was 1.5 eV too small. Those tests were all without HSE06."}, "notes": ["The layers touch through hydrogen atoms and may be held by hydrogen bonds, which hold none of the crystals in our tests.", "The band edges leave out the 4f levels of Er, which may really lie in the gap and set the ionisation energy or the affinity.", "The layer's values leave out spin–orbit coupling.", "The shortest contact between the crystal's layers is H–Cl.", "The layer was relaxed with about 14 Å of vacuum between its images, keeping its symmetry, and wasn't tested for distortions or unstable vibrations. Its cell is converged to about 0.3% by its stress, with any steps made between relaxations in fixed cells.", "The space group and the ground state are the bulk crystal's, as are the sizes of the errors in the later notes, though their warnings about the method hold for the layer too.", "The remaining notes are on the crystal's structure and ground state.", "Er is calculated as trivalent, with its 4f electrons held in the core, so their moment and levels are left out. Its PAW file is pslibrary's, regenerated with an added f projector that was set by agreement with VASP.", "The gap in r²SCAN+rVV10 is usually too narrow, but the 4f levels that are left out, above all Pr's and Tb's, can really lie inside a wide gap, and make the real one narrower still."], "caution": "Some of these results are doubtful; see the notes after them.", "structure": {"free_layer": {"layer_group_in_its_standard_setting": "p2_1/m11", "cell": {"a": 3.505, "b": 6.169, "gamma": 90.0}, "columns": ["element", "x", "y", "height_Å"], "atoms": [["Er", 0.75, 0.2536, -0.704], ["Er", 0.25, 0.7464, 0.704], ["O", 0.25, 0.9944, -1.045], ["O", 0.75, 0.6317, -0.568], ["O", 0.25, 0.3683, 0.568], ["O", 0.75, 0.0056, 1.045], ["H", 0.25, 0.9485, -1.967], ["H", 0.75, 0.682, -1.479], ["H", 0.25, 0.318, 1.479], ["H", 0.75, 0.0515, 1.967], ["Cl", 0.25, 0.3876, -2.643], ["Cl", 0.75, 0.6124, 2.643]], "relaxed_in": "r²SCAN+rVV10"}, "bulk_crystal": {"cell": {"a": 6.113, "b": 3.544, "c": 6.541, "beta": 106.14}, "sites": [["Er", "2e", 0.2162, 0.25, 0.3892], ["O", "2e", 0.0476, 0.25, 0.6609], ["O", "2e", 0.6044, 0.25, 0.4085], ["H", "2e", 0.1425, 0.25, 0.8067], ["H", "2e", 0.6247, 0.25, 0.2668], ["Cl", "2e", 0.7298, 0.25, 0.9275]], "relaxed_in": "r²SCAN+rVV10", "starting_structure": "a measured one from the Crystallography Open Database"}}, "values": {"exfoliation_energy_meV_per_Å2": 50.6, "exfoliation_energy_meV_per_atom": 91, "layer_band_gap_eV": 5.02, "layer_gap_is_direct": true, "layer_valence_top_at": "Γ", "layer_conduction_bottom_at": "Γ", "layer_band_gap_hse06_eV": 5.81, "layer_ionisation_energy_eV": 7.62, "layer_electron_affinity_eV": 2.6, "layer_magnetic_order_without_4f_moments": "none", "layer_thickness_between_outermost_nuclei_Å": 5.29, "layer_strain_when_freed_percent": {"least": -1.1, "greatest": 0.9}, "layer_spacing_in_the_crystal_Å": 6.28, "shortest_contact_between_layers_Å": 2.45}, "ground_state": {"method": "r²SCAN+rVV10", "program": "our DFT code", "energy_above_hull_meV_per_atom": 0, "magnetic_order_without_4f_moments": "none"}, "notes_on_the_results": {"notes": ["Where the edges lie is less sure than the gap, since other valleys may come close.", "In HSE06, by our DFT code, at the same positions and without spin–orbit coupling, the layer's gap is 5.81 eV, direct or nearly so. The crystal's gap in HSE06 is 6.25 eV."]}, "run_times": {"this_property": ["Our DFT code, r²SCAN+rVV10 single point, 7 runs (12 atoms): from 7 s to 18 s (both of those: 140 k-points) on 4 vCPUs (AMD EPYC), summing to 82 s.", "Our DFT code, r²SCAN+rVV10 single point (12 atoms, 140 k-points): 7 s on 16 vCPUs (AMD EPYC).", "Our DFT code, r²SCAN+rVV10 relaxation in a fixed cell, 5 runs (12 atoms): from 8 s (28 k-points, cell with vacuum, 5 steps) to 13 s (140 k-points, 7 steps) on 16 vCPUs (AMD EPYC), summing to 49 s.", "Our DFT code, r²SCAN+rVV10 single point with band energies (12 atoms, 28 k-points, bands at 80 k-points, cell with vacuum): 9 s on 16 vCPUs (AMD EPYC).", "Our DFT code, r²SCAN+rVV10 single point with band energies (12 atoms, 28 k-points, bands at 12 k-points, cell with vacuum): 12 s on 4 vCPUs (AMD EPYC).", "Our DFT code, HSE06 single point with band energies (12 atoms, 18 k-points, bands at 1 k-point, cell with vacuum): 75 s on 16 vCPUs (AMD EPYC).", "Our DFT code, HSE06 single point (12 atoms, 48 k-points): 26 s on 16 vCPUs (AMD EPYC).", "Together these used 51 vCPU-minutes."]}}